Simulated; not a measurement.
{"formula": "KHoS2", "space_group": "R-3m", "property": "Seebeck coefficient against doping and temperature", "of": {"carriers": "holes"}, "method": {"name": "Boltzmann equation at a constant relaxation time, on HSE06's bands without spin–orbit coupling, as our own script fitted them to its levels and r²SCAN's", "program": "Our DFT code and BoltzTraP2 26.3.1", "known_error": "In our only tests with gaps over 1 eV in r²SCAN, on three oxides and TiCoSb, whose gaps reach 2.2 eV, it fell short of all 14 measured coefficients, typically by a third. Those tests were with spin–orbit coupling."}, "notes": ["BoltzTraP2 interpolated the bands from 279 k-points that symmetry leaves distinct, and misses further points near the edges by about 1 meV.", "Each mass is that of one parabolic band with as many holes and the same conductivity or Seebeck coefficient.", "The values without an axis are for grains of all orientations side by side.", "While one sign of carrier conducts, the coefficient depends on how the relaxation time changes with energy, and not on its length. The second set of values has scattering in proportion to the density of states, which in doped crystals missed measurements by more, nearly always falling short, and sometimes had the wrong sign.", "Doping only moves the Fermi level in the static crystal's bands, which is crude at 10²¹ per cm³. Phonon drag and polarons are left out, and whether the crystal can be so doped or so heated isn't calculated.", "The remaining notes are on the crystal's structure and ground state.", "Ho is calculated as trivalent, with its 4f electrons held in the core, so their moment and levels are left out. Its PAW file is pslibrary's, regenerated with an added f projector that was set by agreement with VASP.", "The gap in r²SCAN+rVV10 is usually too narrow, but the 4f levels that are left out, above all Pr's and Tb's, can really lie inside a wide gap, and make the real one narrower still."], "caution": "Some of these results are doubtful; see the notes after them.", "structure": {"cell": {"a": 3.996, "c": 21.785}, "sites": [["K", "3a", 0, 0, 0], ["Ho", "3b", 0, 0, 0.5], ["S", "6c", 0, 0, 0.2344]], "relaxed_in": "r²SCAN+rVV10", "starting_structure": "a measured one from the Crystallography Open Database"}, "values": {"net_doping_per_cm3": [1e+18, 1e+19, 1e+20, 1e+21], "seebeck_coefficient_microvolt_per_K": {"300 K": [558, 362, 178, 42], "600 K": [650, 452, 258, 94], "900 K": [709, 511, 315, 144]}, "seebeck_coefficient_with_scattering_by_density_of_states_microvolt_per_K": {"300 K": [496, 300, 125, 18], "600 K": [590, 393, 201, 38], "900 K": [643, 445, 249, 71]}, "seebeck_coefficient_by_axis_microvolt_per_K": {"a": {"300 K": [561, 364, 180, 42], "600 K": [651, 453, 259, 90], "900 K": [707, 509, 313, 138]}, "c": {"300 K": [527, 329, 140, 64], "600 K": [629, 432, 244, 181], "900 K": [742, 544, 355, 217]}}, "conductivity_over_relaxation_time_1e18_per_ohm_m_s": {"300 K": [0.035, 0.35, 3.4, 27], "600 K": [0.031, 0.31, 3.0, 24], "900 K": [0.026, 0.26, 2.5, 21]}, "conductivity_over_relaxation_time_by_axis_1e18_per_ohm_m_s": {"a": {"300 K": [0.049, 0.49, 4.8, 39], "600 K": [0.044, 0.44, 4.3, 34], "900 K": [0.037, 0.37, 3.6, 29]}, "c": {"300 K": [0.0079, 0.078, 0.68, 2.1], "600 K": [0.0052, 0.052, 0.48, 3.5], "900 K": [0.0045, 0.045, 0.44, 4.2]}}, "fermi_level_below_the_valence_band_top_eV": {"300 K": [-0.1, -0.04, 0.03, 0.19], "600 K": [-0.26, -0.14, -0.02, 0.17], "900 K": [-0.45, -0.27, -0.09, 0.14]}, "conductivity_mass_in_electron_masses": {"300 K": [0.8, 0.8, 0.82, 1.1], "600 K": [0.91, 0.91, 0.93, 1.2], "900 K": [1.1, 1.1, 1.1, 1.3]}, "seebeck_mass_in_electron_masses": {"300 K": [1.7, 1.7, 1.7, 1.4], "600 K": [1.7, 1.7, 1.7, 1.7], "900 K": [1.8, 1.8, 1.8, 1.9]}, "highest_power_factor_over_relaxation_time_1e10_W_per_m_K2_s": {"300 K": 11, "600 K": 26, "900 K": 43}, "doping_at_that_power_factor_per_cm3": {"300 K": 2e+20, "600 K": 4e+20, "900 K": 1e+21}, "seebeck_coefficient_at_that_power_factor_microvolt_per_K": {"300 K": 133, "600 K": 160, "900 K": 144}, "gap_of_these_bands_eV": 3.23}, "ground_state": {"method": "r²SCAN+rVV10", "program": "our DFT code", "energy_above_hull_meV_per_atom": 0, "magnetic_order_without_4f_moments": "none"}, "notes_on_the_results": {"notes": ["The bands are r²SCAN's, corrected by a fit to HSE06's own levels at 58 k-points. Near the edges the fit misses a point that is left out of it by about 1 meV, on average.", "The bands have a gap of 3.23 eV, against a gap of 2.68 eV in r²SCAN. The 4f electrons of Ho are held in the core. That leaves out their moments, which would scatter the carriers, and their levels, which may lie in the gap and trap them.", "Within 0.3 eV of their top, the valence bands have maxima at Γ (one valley, shared by 2 bands) and at a point near k = (0.14, 0, 0.11) (6 valleys, 0.27 eV lower). Here k is in the reciprocal axes of the conventional cell. Valleys with a barrier of under 15 meV between them count as one.", "These bands leave out spin–orbit coupling, which our DFT code can't give with the PAW files that we made to hold 4f in the core. It would change the coefficient wherever it splits or moves a band's edge, and may well split the holes', which several bands share. In VASP's r²SCAN, the bands have a gap of 2.64 eV with it, and a gap of 2.70 eV without.", "The highest power factor is sought among the dopings of 10¹⁷ to 10²¹ per cm³ that give the coefficient the carriers' own sign, and leave the Fermi level within 0.5 eV of the gap. At 900 K it is still rising at one of those limits.", "The remaining notes are on the crystal's structure and ground state.", "Learned potentials relaxed some other structures of this formula and put them higher, and DFT didn't calculate them, so one may still be lower."]}, "run_times": {"this_property": ["Our DFT code, r²SCAN single point, 2 runs (4 atoms): 6 s (108 k-points) and 8 s (400 k-points) on 4 vCPUs (AMD EPYC).", "Our DFT code, r²SCAN single point with band energies, 7 runs (4 atoms, 108 k-points): from 6 s (bands at 10 k-points) to 8 s (bands at 133 k-points) on 4 vCPUs (AMD EPYC), summing to 49 s.", "Gaussian-process model of a hybrid's correction to the bands, 3 runs: 1 to 2 s each on 4 vCPUs (AMD EPYC), summing to 4 s.", "Our DFT code, HSE06 single point with band energies, 2 runs (4 atoms, 50 k-points, light settings): 52 s (bands at 20 k-points) and 62 s (bands at 28 k-points) on 16 vCPUs (AMD EPYC).", "BoltzTraP2, band interpolation and Boltzmann transport (4 atoms, 4 bands, 279 irreducible k-points): 5 s on 4 vCPUs (AMD EPYC).", "BoltzTraP2, band interpolation and search for valleys (4 atoms, 4 bands, 279 irreducible k-points): 4 s on 4 vCPUs (AMD EPYC).", "Together these used 35 vCPU-minutes."]}}